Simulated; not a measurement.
{"formula": "Y10Al3Sb3", "space_group": "P-62m", "property": "Mössbauer parameters", "of": {"nucleus": "121Sb"}, "method": {"name": "r²SCAN", "program": "dft", "known_error": "In our tests its isomer shifts missed 16 measured ones by 0.5 mm/s on average, and its quadrupole couplings missed 83 measured ones of various elements, three of them Sb's, by 10% in the median."}, "notes": ["The parameters are for atoms at rest. Velocities are for the γ ray of 37.13 keV. The coupling is eQVzz, for the ground level's tabulated quadrupole moment Q of −543 mb (Stone, IAEA, INDC(NDS)-0833, 2021).", "The hyperfine field rests on the calculated magnetic order, leaves out its orbital and dipolar parts, and isn't given as a value. At Sb in Pd₂MnSb it was 15% too large (Phys. Rev. C 13, OSTI 7362589).", "The isomer shift is against InSb, from the density at the nucleus by a straight line that is fitted to the measured shifts of 16 sites. In our tests that line put InSb itself at +0.47 mm/s, and not at zero. How well it ranks similar crystals hasn't been tested.", "Spin–orbit coupling is left out, which can move the gradients at and beside Sb. In our tests it moved some heavy elements' by next to nothing, and Bi's in Bi₂Se₃ by over half.", "The gradients are those of the magnetic state, whose order, uneven filling of the orbitals or slight distortion can give a site a gradient or an asymmetry that the structure's symmetry forbids."], "caution": "The crystal's structure or ground state is in some doubt; see the notes after the results.", "values": {"sites": {"Sb": {"isomer_shift_mm_per_s": 1.54, "quadrupole_coupling_mm_per_s": -4.43, "Vzz_1e21_V_per_m2": 10.1, "asymmetry": 0.26, "Vzz_axis": "along c", "contact_hyperfine_field_T": null}}}, "structure": {"cell": {"a": 8.852, "c": 6.527}, "sites": [["Y", "3f", 0.2394, 0, 0], ["Y", "3g", 0.7601, 0, 0.5], ["Y", "4h", "1/3", "2/3", 0.2422], ["Al", "3f", 0.6048, 0, 0], ["Sb", "3g", 0.3961, 0, 0.5]], "relaxed_in": "r²SCAN", "starting_structure": "a guess, made by putting other elements into another crystal's structure, and relaxing or resizing it with learned potentials"}, "ground_state": {"method": "r²SCAN", "program": "dft", "energy_above_hull_meV_per_atom": 0, "magnetic_order": "ferromagnetic", "kind_of_order_is_decided_in_this_method": false}, "notes_on_the_results": {"notes": ["At Sb the calculation gives a contact hyperfine field of −2.2 T, counted as positive along the crystal's net spin moment.", "By Löwdin's projections, Sb's valence shell holds 1.49 s and 3.86 p electrons, of which the p orbital along the axis of Vzz holds 1.24 electrons, and the two across it 1.31 each on average. These counts move charge from anions to cations, so they compare only between sites with like neighbours, and to about 0.03 electron. In our tests an imbalance of under 0.2 electron followed the gradient poorly. In a few test crystals an s electron was worth about −19 mm/s of shift, and a p electron +1.", "The remaining notes are on the crystal's structure and ground state.", "The magnetic order is undecided, since the lowest states are too close to rank with confidence. DFT often gives a metal weak moments that the real one lacks, so this one's may not be real."]}, "run_times": {"this_property": ["r²SCAN single point with electric field gradients, 2 runs (16 atoms, spin-polarised): 70 s (288 k-points) and 1.7 min (640 k-points) on 16 vCPUs (AMD EPYC).", "r²SCAN single point (16 atoms, 288 k-points, spin-polarised): 98 s on 16 vCPUs (AMD EPYC).", "Together these used 72 vCPU-minutes."]}}